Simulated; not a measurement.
{"formula": "Ag2WO4", "space_group": "Fd-3m", "property": "relaxed structure and ground state", "method": {"name": "LAK", "program": "VASP 6.6.1", "in_general": "The crystal is relaxed with density functional theory in VASP, a plane-wave PAW code, using LAK, a meta-GGA functional, with spin. DFT starts from a learned potential's guess (PET-MAD or PET-OMat) where that lies near the starting structure, and from the starting structure too where the guess goes far. A few collinear magnetic orders are tried wherever a moment survives, and the relaxation keeps the starting symmetry unless such an order lowers it. All this is at 0 K, for perfectly ordered crystals, without zero-point energy, spin–orbit coupling, a Hubbard U or long-range dispersion forces. VASP gives the energies, forces and stresses, and our own optimiser moves the atoms and the cell, with the stress corrected for the finite cutoff."}, "structure": {"origin_choice": 2, "cell": {"a": 9.479}, "sites": [["Ag", "16c", 0, 0, 0], ["W", "8b", 0.375, 0.375, 0.375], ["O", "32e", 0.2659, 0.2659, 0.2659]], "relaxed_in": "LAK", "starting_structure": "a calculated one from the Open Quantum Materials Database", "before_relaxation": {"space_group": "Fd-3m", "origin_choice": 2, "cell": {"a": 9.34}, "sites": [["Ag", "16c", 0, 0, 0], ["W", "8b", 0.375, 0.375, 0.375], ["O", "32e", 0.2635, 0.2635, 0.2635]]}}, "values": {"volume_Å3_per_atom": 15.21, "density_g_per_cm3": 7.23, "formation_energy_eV_per_atom": -1.6, "band_gap_eV": 2.26, "least_direct_gap_eV": 2.26, "magnetic_order": "none"}, "notes_on_the_results": {"notes": ["Relaxed Ag₂WO₄: space group Fd-3m, 14 atoms in the primitive cell, 15.21 Å³ per atom, 7.23 g/cm³", "Neighbours: Ag has 6 O at 2.53 Å [AgO₆ octahedron, angles 83 to 97°]. W has 4 O at 1.79 Å [WO₄ tetrahedron]. O has 1 W at 1.79 Å and 3 Ag at 2.53 Å. The shortest Ag–Ag distance is 3.35 Å and Ag–W 3.93 Å.", "Formation energy: −1.600 eV per atom, from fcc Ag (space group Fm-3m), bcc W (space group Im-3m) and O₂ molecules.", "Magnetism: no moments survive from a start with parallel spins.", "Band gap (LAK): 2.26 eV, direct, at Γ."]}, "run_times": {"this_calculation": ["The learned potential PET-MAD, first guess at the structure, which DFT may not use (14 atoms): 17 s on 4 vCPUs (AMD EPYC).", "VASP, LAK single point, 2 runs (14 atoms): 3.1 min (5×5×5 k-mesh) and 13 min (3×3×3 k-mesh, spin-polarised, light settings) on 4 vCPUs (AMD EPYC).", "The learned potential PET-OMat, finite-difference Hessian to precondition DFT's relaxation (14 atoms): 11 s on 4 vCPUs (AMD EPYC).", "VASP, LAK relaxation (14 atoms, 3×3×3 k-mesh, 4 steps): 7.0 min on 4 vCPUs (AMD EPYC).", "VASP, LAK single point with band energies (14 atoms, 4×4×4 k-mesh, bands at 22 k-points): 8.5 min on 4 vCPUs (AMD EPYC).", "Together these used 2.2 vCPU-hours."]}}